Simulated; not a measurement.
{"material": "amorphous SiO₂/largely crystalline HfO₂ with an oxide layer of 50% Ga and 50% Sc", "family": "dipole layers between amorphous silica and largely crystalline hafnia", "design": {"dopant": "Ga", "codopant": "Sc", "share": 50}, "added_cations_1e14_per_cm2": {"Ga": 3.63, "Sc": 3.63}, "method": "Learned potentials made this structure. NEP89 quenched the two films, and PET-MAD relaxed them, and then, with every mass set to 25 u, melted the middle of the stack at 5000 K, held it at 3200 K for 4.5 ps, cooled it to 1400 K in 9 ps and then to 100 K, and relaxed it. r²SCAN at 500 eV (PAW, Γ point, dipole correction) then relaxed it for up to 12 steps, towards 0.12 eV/Å. Atoms tagged 0 stayed where the potentials put them, and those tagged 2 moved as one body. The undoped stacks' and crystalline oxides' values were calculated beforehand in the DFT code, with the same PAW files. A threshold shift is the vacuum step of a blank, which is the same stack with a layer of HfO₂, less this stack's.", "check_against_measurements": "This method missed its check: for six elements, differences between mean shifts were 0.32 V off, where 0.25 was allowed and predicting no change gives 0.44. That supports a large change's direction, and not its size. The other quantities are unchecked. No measured shift was compared for Ga. Measured with Sc alone, in other stacks: −0.05 V for a whole film of its oxide, with fixed charge taken out (Adachi et al., ECS Transactions 11(4), 157, 2007).", "limits": "There is no silicon channel, gate metal or fixed charge, and the layer was put at the interface by hand. The potentials have no explicit long-range electrostatics. PET-MAD's energies favour large dipoles more than r²SCAN's do, so it probably exaggerates differences between layers. The slab's free faces can set its gap. The melt's height is fixed by an assumed volume for each oxide, which the added thickness mostly repeats.", "note": "This is one small glass. Its step scatters from glass to glass by 0.6 to 1.2 V, depending on the layer, so only the mean of many is a prediction. A state's shares are as the DFT code divides it among the atoms, and another division would give other shares.", "zero_of_the_shifts": "The blank only adds HfO₂ to HfO₂, which should shift nothing, yet its vacuum step lies 0.26 ± 0.05 V from that of the stack with no layer, for an unknown cause. So the zero of these shifts is unsure by about that much, and those from the blank were mostly more negative than the measured ones. This layer's mean shift is negative from the blank and positive from the stack with no layer, so the calculation doesn't show which way it moves a threshold.", "threshold_shift_of_all_cells_V": {"mean": -0.052, "standard_error": 0.061, "cells": 126, "mean_from_the_stack_with_no_layer": 0.207}, "r2SCAN": {"vacuum_step_hafnia_less_silica_eV": -1.817, "slab_gap_eV": 3.989, "highest_filled_state_shares": {"O": 0.94, "Si": 0.02, "Hf": 0.02, "Ga": 0.0, "Sc": 0.02}, "lowest_empty_state_shares": {"O": 0.55, "Si": 0.03, "Hf": 0.05, "Ga": 0.33, "Sc": 0.05}, "threshold_shift_V": 0.901, "largest_force_left_eV_per_angstrom": 0.108, "dopants": {"Ga": {"effective_coordination_number": 3.5, "oxygen_bond_angstrom": 1.828, "share_of_its_oxygens_on_Si": 0.36, "share_of_its_oxygens_on_Hf": 0.55}, "Sc": {"effective_coordination_number": 4.92, "oxygen_bond_angstrom": 2.084, "share_of_its_oxygens_on_Si": 0.35, "share_of_its_oxygens_on_Hf": 0.6}}, "Si_O_Si_bridges": 43, "oxygens_on_one_Si": 10, "O_O_bonds": 0}, "structure_from_the_learned_potentials": {"cell_angstrom": [10.5, 10.5, 29.0], "elements": "O O O O O O O O O O Si O O Si O Si O Si Si Si O O Si O Si Si O O O O O O O O O Si Si Si Si O O O O Si Si Si Si O O O O O O Si O Si Si Si O Si Si O O O Si O O O O O O O O O Hf O O Hf O O O O Hf Hf O Hf Hf O O O O O O O Hf Hf Hf O O O Hf O O O O Hf O O O O O Hf Hf O O O O Hf O O O Hf Hf O O Hf Hf O O O Hf O Hf O O Hf Hf O Hf O Hf O O O O O Ga Sc Sc Sc Sc Ga O Ga O O O O O O O O Ga O", "tags": "11111101011001100110110011000111111010000000110010101101010001010100000021221212222211112112111112211221111222121222221121212211222221111121221111111111111111111111", "positions_angstrom": [[1.672, 4.723, 11.516], [2.405, 4.721, 14.339], [9.836, 10.432, 10.977], [1.635, 0.431, 9.782], [9.728, 4.353, 10.866], [10.354, 3.519, 13.294], [4.453, 9.65, 6.858], [9.781, 0.878, 13.576], [8.537, 1.467, 6.41], [8.862, 6.845, 10.974], [3.185, 4.394, 11.007], [7.376, 3.233, 5.097], [0.946, 4.693, 7.099], [5.917, 2.684, 14.228], [5.698, 0.202, 10.757], [6.876, 3.673, 9.02], [5.668, 2.308, 6.622], [6.133, 0.439, 12.31], [1.885, 1.985, 10.23], [7.638, 4.477, 6.138], [7.42, 4.793, 10.027], [6.98, 2.118, 9.511], [7.037, 1.801, 5.882], [3.736, 7.984, 8.917], [0.103, 2.16, 14.176], [0.082, 10.353, 9.572], [4.227, 7.091, 6.511], [0.634, 2.072, 6.69], [2.06, 8.692, 6.992], [9.551, 8.758, 12.797], [4.166, 4.641, 12.253], [3.595, 5.465, 9.852], [7.662, 0.016, 12.436], [0.774, 2.258, 11.362], [9.645, 6.291, 13.462], [10.15, 5.696, 7.122], [8.798, 7.332, 12.534], [1.544, 3.213, 7.428], [5.978, 0.838, 9.269], [6.539, 0.26, 5.505], [0.088, 8.867, 8.824], [5.784, 6.479, 8.487], [7.687, 3.846, 7.636], [4.573, 2.698, 7.748], [3.852, 5.116, 13.77], [4.588, 6.762, 9.597], [0.469, 8.68, 7.242], [9.09, 5.178, 5.997], [5.158, 7.3, 10.979], [5.279, 3.87, 8.662], [4.344, 6.624, 13.958], [10.352, 9.984, 6.466], [3.257, 2.756, 10.722], [9.257, 10.309, 12.476], [9.738, 0.863, 8.597], [0.384, 3.777, 11.794], [5.798, 6.813, 6.88], [8.902, 5.487, 10.096], [4.536, 1.378, 8.704], [9.944, 0.983, 6.996], [3.575, 8.362, 7.328], [4.994, 4.059, 14.52], [6.461, 5.6, 6.051], [9.431, 8.505, 15.665], [6.073, 9.755, 6.721], [5.295, 9.919, 13.36], [9.519, 5.755, 8.616], [6.605, 8.215, 6.569], [3.15, 3.108, 7.087], [6.627, 10.364, 8.137], [1.504, 2.949, 9.016], [10.481, 7.232, 6.725], [4.777, 1.176, 22.086], [2.901, 10.322, 20.18], [1.275, 7.897, 23.476], [1.272, 9.151, 21.892], [6.538, 9.864, 16.298], [6.524, 5.312, 22.375], [8.409, 2.272, 17.988], [1.277, 6.426, 22.088], [6.523, 3.938, 23.846], [8.271, 9.153, 21.893], [10.024, 5.314, 22.375], [4.777, 2.645, 23.477], [6.576, 7.686, 20.008], [1.318, 3.567, 19.801], [1.278, 8.839, 19.739], [1.192, 2.132, 18.299], [8.274, 6.428, 22.085], [1.313, 7.357, 18.22], [3.15, 2.444, 19.8], [1.278, 3.9, 21.896], [8.108, 7.477, 17.953], [6.621, 10.227, 20.186], [4.702, 4.011, 16.703], [3.032, 6.256, 18.584], [2.953, 0.885, 18.41], [3.026, 1.498, 23.903], [3.024, 3.939, 23.854], [3.056, 7.809, 19.999], [8.322, 3.564, 19.818], [10.02, 1.499, 23.903], [3.027, 6.749, 23.903], [4.831, 7.359, 18.231], [1.219, 10.187, 18.223], [6.517, 6.144, 18.484], [10.094, 5.02, 20.22], [6.524, 9.189, 23.851], [8.275, 1.181, 22.077], [4.775, 6.428, 22.084], [5.115, 2.401, 17.946], [10.022, 0.063, 22.376], [4.938, 3.394, 19.884], [6.523, 6.747, 23.902], [10.025, 6.749, 23.901], [4.781, 9.152, 21.89], [4.772, 3.9, 21.894], [3.024, 0.063, 22.375], [4.742, 4.875, 18.578], [10.005, 10.267, 20.236], [1.274, 1.176, 22.092], [4.837, 8.836, 19.753], [4.776, 7.897, 23.475], [8.449, 4.885, 18.295], [3.025, 9.19, 23.844], [8.275, 2.647, 23.472], [10.058, 1.015, 18.628], [6.624, 4.96, 20.204], [8.275, 3.905, 21.89], [6.529, 1.496, 23.9], [8.274, 7.898, 23.476], [10.023, 3.941, 23.847], [6.527, 0.06, 22.375], [2.856, 5.043, 20.25], [2.909, 2.82, 16.493], [10.106, 6.187, 18.484], [8.236, 8.834, 19.813], [8.427, 10.126, 18.155], [1.275, 2.649, 23.48], [3.392, 10.406, 16.07], [3.026, 5.311, 22.38], [10.02, 9.19, 23.848], [10.001, 2.44, 20.096], [9.956, 7.724, 19.87], [6.513, 4.963, 16.735], [1.657, 1.695, 14.091], [8.054, 8.941, 16.694], [6.546, 0.92, 18.461], [1.532, 4.334, 16.082], [5.433, 7.771, 12.802], [8.436, 3.713, 16.434], [5.096, 10.252, 15.31], [4.921, 1.645, 15.035], [2.954, 1.482, 15.255], [5.982, 2.015, 12.752], [7.294, 7.433, 13.078], [6.657, 2.362, 19.995], [10.233, 2.738, 15.677], [3.239, 5.413, 16.691], [4.761, 10.343, 18.427], [7.283, 2.881, 15.016], [1.208, 4.818, 18.212], [9.735, 6.851, 15.134], [10.08, 5.535, 16.321]]}, "structure_after_r2SCAN": {"cell_angstrom": [10.5, 10.5, 29.0], "elements": "O O O O O O O O O O Si O O Si O Si O Si Si Si O O Si O Si Si O O O O O O O O O Si Si Si Si O O O O Si Si Si Si O O O O O O Si O Si Si Si O Si Si O O O Si O O O O O O O O O Hf O O Hf O O O O Hf Hf O Hf Hf O O O O O O O Hf Hf Hf O O O Hf O O O O Hf O O O O O Hf Hf O O O O Hf O O O Hf Hf O O Hf Hf O O O Hf O Hf O O Hf Hf O Hf O Hf O O O O O Ga Sc Sc Sc Sc Ga O Ga O O O O O O O O Ga O", "tags": "11111101011001100110110011000111111010000000110010101101010001010100000021221212222211112112111112211221111222121222221121212211222221111121221111111111111111111111", "positions_angstrom": [[1.792, 4.668, 11.598], [2.69, 4.518, 14.293], [9.94, 10.37, 10.97], [1.682, 0.427, 9.712], [9.829, 4.323, 10.909], [10.574, 3.374, 13.355], [4.453, 9.65, 6.858], [9.925, 0.721, 13.556], [8.537, 1.467, 6.41], [8.934, 6.778, 11.001], [3.289, 4.363, 11.03], [7.376, 3.233, 5.097], [0.946, 4.693, 7.099], [6.204, 2.5, 14.143], [5.76, 0.105, 10.725], [6.876, 3.673, 9.02], [5.668, 2.308, 6.622], [6.253, 0.292, 12.259], [1.944, 1.969, 10.194], [7.638, 4.477, 6.138], [7.484, 4.738, 10.053], [6.969, 2.117, 9.519], [7.037, 1.801, 5.882], [3.736, 7.984, 8.917], [0.346, 1.939, 14.117], [0.125, 10.355, 9.541], [4.227, 7.091, 6.511], [0.634, 2.072, 6.69], [2.06, 8.692, 6.992], [9.696, 8.637, 12.793], [4.372, 4.55, 12.212], [3.627, 5.477, 9.893], [7.781, -0.126, 12.393], [0.854, 2.213, 11.35], [9.832, 6.122, 13.416], [10.15, 5.696, 7.122], [8.945, 7.208, 12.575], [1.544, 3.213, 7.428], [5.978, 0.838, 9.269], [6.539, 0.26, 5.505], [0.088, 8.867, 8.824], [5.784, 6.479, 8.487], [7.687, 3.846, 7.636], [4.573, 2.698, 7.748], [4.146, 4.936, 13.774], [4.604, 6.776, 9.606], [0.469, 8.68, 7.242], [9.09, 5.178, 5.997], [5.214, 7.301, 10.982], [5.279, 3.87, 8.662], [4.616, 6.444, 14.019], [10.352, 9.984, 6.466], [3.318, 2.736, 10.68], [9.379, 10.174, 12.452], [9.738, 0.863, 8.597], [0.492, 3.727, 11.83], [5.798, 6.813, 6.88], [8.968, 5.429, 10.114], [4.536, 1.378, 8.704], [9.944, 0.983, 6.996], [3.575, 8.362, 7.328], [5.303, 3.866, 14.47], [6.461, 5.6, 6.051], [9.684, 8.147, 15.648], [6.073, 9.755, 6.721], [5.47, 9.788, 13.373], [9.519, 5.755, 8.616], [6.605, 8.215, 6.569], [3.15, 3.108, 7.087], [6.627, 10.364, 8.137], [1.504, 2.949, 9.016], [10.481, 7.232, 6.725], [5.173, 0.404, 22.073], [3.316, 9.577, 20.17], [1.671, 7.126, 23.462], [1.668, 8.379, 21.879], [6.909, 9.67, 16.291], [6.92, 4.541, 22.362], [8.786, 1.678, 17.936], [1.673, 5.654, 22.075], [6.919, 3.166, 23.832], [8.667, 8.381, 21.88], [10.42, 4.543, 22.362], [5.172, 1.874, 23.464], [6.97, 6.949, 20.06], [1.703, 2.854, 19.77], [1.663, 8.152, 19.726], [1.608, 1.441, 18.263], [8.67, 5.657, 22.072], [1.732, 6.702, 18.236], [3.507, 1.707, 19.858], [1.674, 3.128, 21.882], [8.248, 6.978, 17.845], [6.977, 9.514, 20.17], [4.974, 3.396, 16.651], [3.434, 5.585, 18.616], [3.375, 0.2, 18.416], [3.422, 0.726, 23.89], [3.42, 3.167, 23.841], [3.441, 7.084, 20.042], [8.693, 2.894, 19.761], [10.416, 0.728, 23.89], [3.422, 5.978, 23.89], [5.212, 6.683, 18.254], [1.618, 9.499, 18.218], [6.881, 5.48, 18.474], [10.496, 4.288, 20.2], [6.92, 8.418, 23.838], [8.671, 0.409, 22.064], [5.171, 5.656, 22.071], [5.288, 1.672, 17.927], [10.418, -0.708, 22.363], [5.271, 2.705, 19.851], [6.919, 5.975, 23.889], [10.42, 5.977, 23.888], [5.176, 8.38, 21.877], [5.168, 3.129, 21.881], [3.42, -0.708, 22.362], [5.101, 4.19, 18.545], [10.41, 9.549, 20.213], [1.67, 0.404, 22.079], [5.215, 8.12, 19.764], [5.172, 7.125, 23.462], [8.841, 4.312, 18.272], [3.421, 8.418, 23.831], [8.67, 1.876, 23.458], [10.454, 0.336, 18.615], [7.004, 4.239, 20.177], [8.67, 3.133, 21.876], [6.925, 0.724, 23.887], [8.67, 7.126, 23.463], [10.419, 3.169, 23.834], [6.923, -0.711, 22.362], [3.276, 4.281, 20.241], [3.115, 2.487, 16.364], [10.547, 5.502, 18.473], [8.575, 8.151, 19.778], [8.768, 9.542, 18.181], [1.67, 1.877, 23.466], [3.752, 10.16, 16.081], [3.421, 4.539, 22.367], [10.415, 8.419, 23.835], [10.372, 1.734, 20.057], [10.286, 7.027, 19.789], [6.867, 4.247, 16.758], [1.884, 1.393, 13.976], [8.279, 8.482, 16.672], [6.869, 0.246, 18.418], [1.853, 4.04, 15.999], [5.596, 7.626, 12.819], [8.71, 3.139, 16.414], [5.463, 10.116, 15.317], [5.25, 1.513, 15.098], [3.129, 1.132, 15.196], [6.071, 1.862, 12.67], [7.457, 7.298, 13.166], [7.011, 1.683, 19.909], [10.562, 2.421, 15.66], [3.654, 4.935, 16.67], [5.135, 9.592, 18.394], [7.651, 2.557, 14.794], [1.612, 4.165, 18.196], [10.049, 6.505, 15.126], [10.507, 5.226, 16.307]]}, "run_times": ["melt and quench of 2 cells with the learned potential PET-MAD, 64 runs (164 atoms): 2,582 to 6,351 s each on 4 vCPUs (AMD EPYC, Intel Xeon).", "r²SCAN relaxation, 127 runs (164 atoms): 113 to 1,102 s each on 16 vCPUs (AMD EPYC, Intel Xeon).", "HSE06 single point, 4 runs (164 atoms): 692 to 893 s each on 16 vCPUs (AMD EPYC, Intel Xeon)."]}